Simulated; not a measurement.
{"formula": "TlCl", "space_group": "Pm-3m", "property": "the optical frequencies, with the atoms that move in each", "method": {"name": "lattice dynamics at Γ, starting from the crystal as relaxed in LAK", "program": "VASP 6.6.1", "run_in": "LAK", "as_run": ["VASP calculated the vibrations at Γ from displacements in LAK, for the relaxed crystal."], "in_general": "The harmonic frequencies at the zone centre of the primitive cell are calculated in the ground state's own method and magnetic order, for a metal or an insulator. They leave out the longitudinal shift, anharmonicity and the rest of the zone, so they can't show that a crystal is stable. Against 15 or more crystals' measurements, r²SCAN's and HSE06's highest frequency was typically 2 or 3% off, more if soft. Our DFT code gives the force constants, or VASP the forces on displaced atoms, from which our own scripts take them. The scripts impose the crystal's symmetry and the acoustic sum rule, and find the modes."}, "notes": ["VASP calculated the vibrations at Γ from displacements in LAK, for the relaxed crystal."], "structure": {"cell": {"a": 3.916}, "sites": [["Tl", "1a", 0, 0, 0], ["Cl", "1b", 0.5, 0.5, 0.5]], "relaxed_in": "LAK", "starting_structure": "a measured one from the Crystallography Open Database"}, "values": {"lowest_optical_vibration_at_Γ_in_cm⁻¹": 47, "highest_vibration_at_Γ_without_the_longitudinal_shift_in_cm⁻¹": 47}, "notes_on_the_results": {"notes": ["Optical vibrations at Γ in cm⁻¹: 47 (×3). Its kinetic energy is 85% Cl and 15% Tl. In a polar crystal these are the transverse frequencies.", "Each element's frequency in cm⁻¹, if one of its atoms moved in every primitive cell, all in step, with the other atoms held, as a root mean square over sites and directions: Tl 18 and Cl 43. That leaves out the forces between an atom and its own copies, the nearest 3.9 Å away, so an atom that moved alone could be far faster. The root mean square of all the frequencies at Γ, with the three acoustic ones as zero, is 33 cm⁻¹."]}, "run_times": {"this_calculation": ["VASP, LAK forces in one displaced cell for Γ phonons, 2 runs (2 atoms, 256 k-points): 34 to 36 s each on 16 vCPUs (AMD EPYC)."]}}